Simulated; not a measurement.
{"what": "The passage of one Cu atom through monolayer 1H-WSe₂ with O in place of one Se of the upper face.", "series": ["Metals through monolayer 1H-WSe₂ with O in place of one Se of the upper face (the metal changes)", "Cu through openings in monolayer 1H-WSe₂ (the opening changes)", "Cu through sheets with O in place of one chalcogen of the upper face (the sheet changes)"], "method": "Plane-wave PAW DFT in our DFT code, with a smooth cutoff about 540 eV, Gaussian smearing of 0.01 eV, a dipole correction and a search for lower electronic states at each minimum and top. Structures, and every value that names no other method, are from r²SCAN+rVV10 on Γ alone, at its own lattice constant. The values of HSE06+rVV10, rev-vdW-DF2, RPBE are single points at those structures, and not their own minima or saddles. HSE06's rVV10 has our DFT code's own fitted damping. RPBE has no dispersion. Each value under energies includes the change that r²SCAN+rVV10 gave on a Γ-centred 3×3 k-mesh. The periodic cell is neutral, with one guest, and the sheet free-standing, with no substrate, metal film or field. Energies are static, with no zero-point or thermal terms, and with collinear spin and no spin–orbit coupling.", "search": "The learned potential PET-MAD-S 1.6 proposed the structures: it dropped the atom on up to ten spots of each face (or of one, where they're alike) and put it at 16 random places in the sheet, all within 2.5 Å of the defect's middle, and relaxed 14 ways through, of which 3 had their minima relaxed in DFT. The minima and tops given here were then relaxed in r²SCAN+rVV10, with every atom free and the cell fixed, the tops by a climbing elastic band. The atom was also dropped into the widest channel in r²SCAN+rVV10 itself. The path is the lowest over all those hops, which may be joined through copies by symmetry. Hops that looked far lower than the highest weren't climbed. No path was tried on which the atom stays behind in place of one of the sheet's, so a lower route may exist. The landings and the path were chosen on the coarser k-mesh. In choosing the deepest minimum, one more within 0.15 eV of the lowest was also compared on the finer one.", "lab_check": "The barriers are unchecked, as we found no measured one for a metal's passage through a known opening. Against related measurements, mostly on supported sheets or bulk crystals, r²SCAN+rVV10 missed two of our marks. Taking a top under the free atom's energy plus 0.3 eV as passable, it gave 4 of 5 reported outcomes (3 of them inferred with DFT's help), but not the only one that was blocked, Au at bilayer silica. For K on graphene it gave a binding 46% (0.46 eV) stronger, and a height just over 7% lower, than those on graphite, against marks of 25% and 7%. It met our marks on 6 bond lengths in graphene's holes (1.2% off on average; 4 are EXAFS fits of N-doped carbon powders) and on adatoms' sites and magnetism (5 of 6 right, but not Co's site).", "known_errors": "The search can miss a lower path or minimum. A second one, with other random starts and twice the effort, moved 5 of 58 random cases' barriers by over 0.1 eV: one down by 0.4 eV (53%), and four up by 8 to 14%. Another learned potential led DFT to a barrier over 0.1 eV lower in 2 of 27 (by 4 to 5%), and to such a deeper minimum in 1 of 28 (by 7% of its binding). Cells about twice as large moved 10 barriers by 0.05 eV on average (1.5% of their mean, but 45% of the smallest), and their binding energies by up to 7%, though the cases that depend most on the k-mesh weren't among them. In 4 cases VASP, on the same structures, differed by up to 0.02 eV in the barrier (at most 8%) and up to 0.13 eV in the binding energy (29% of that one).", "definitions": "A minimum counts if the guest has pulled none of the sheet's atoms from its place and lies within 3.3 Å of the defect's axis, or else only where no other was found. A landing is the lowest such one that an atom dropped from that side relaxed into, which can lie within the sheet, or at which the proposed paths stopped at over 2.2 Å from the middle on that side, if the way from there has the same top. A barrier is the path's top over that landing, so it leaves out the energy to get away again afterwards. The binding energy is the free atom's and the empty sheet's, less that of the deepest minimum that counts, which needn't lie on the path. A height is over the sheet's middle plane, as that lies about the atom. The solid metal is fcc Cu.", "empty_sheet": {"cell": "W27Se53O1", "unstrained_lattice_constant_A": 3.299, "faces_are_alike": false, "widest_straight_channel_radius_to_the_nuclei_A": 1.84, "cell_moment_muB": {"r²SCAN+rVV10": 0.0, "HSE06+rVV10": 0.0, "rev-vdW-DF2": 0.0, "RPBE": 0.0}, "highest_filled_and_lowest_empty_level_from_the_upper_vacuum_eV": {"r²SCAN+rVV10": [-5.39, -3.72], "HSE06+rVV10": [-5.61, -3.57]}, "about": "This is the lowest form that was found from starts near the plain cut. One whose atoms have hopped to other sites could be lower.", "largest_move_as_the_opening_relaxed_A": 0.24}, "free_atom_moment_muB": {"r²SCAN+rVV10": 1.0, "HSE06+rVV10": 1.0, "rev-vdW-DF2": 1.0, "RPBE": 1.0}, "energies": {"barrier_from_above_eV": {"r²SCAN+rVV10": 2.46, "HSE06+rVV10": 2.68, "rev-vdW-DF2": 2.63, "RPBE": 2.75}, "barrier_from_below_eV": {"r²SCAN+rVV10": 2.46, "HSE06+rVV10": 2.65, "rev-vdW-DF2": 2.6, "RPBE": 2.82}, "binding_energy_eV": {"r²SCAN+rVV10": 1.32, "HSE06+rVV10": 0.92, "rev-vdW-DF2": 1.0, "RPBE": 0.37}, "top_over_the_free_atom_eV": {"r²SCAN+rVV10": 1.15, "HSE06+rVV10": 1.75, "rev-vdW-DF2": 1.64, "RPBE": 2.38}, "deepest_minimum_over_the_solid_metal_eV": {"r²SCAN+rVV10": 2.82}, "top_over_the_solid_metal_eV": {"r²SCAN+rVV10": 5.28}, "deepest_minimum_over_an_adatom_on_the_perfect_sheet_eV": {"r²SCAN+rVV10": 0.0, "HSE06+rVV10": 0.0, "rev-vdW-DF2": -0.01, "RPBE": 0.07}, "top_over_an_adatom_on_the_perfect_sheet_eV": {"r²SCAN+rVV10": 2.47, "HSE06+rVV10": 2.67, "rev-vdW-DF2": 2.62, "RPBE": 2.82}}, "agreement": {"barrier_from_above": "The 4 functionals span 0.29 eV (12% of r²SCAN+rVV10's value), and agree on the sign.", "binding_energy": "The 4 functionals span 0.95 eV (72% of r²SCAN+rVV10's value), and agree on the sign.", "top_over_the_free_atom": "The 4 functionals span 1.23 eV (107% of r²SCAN+rVV10's value), and agree on the sign."}, "rates": {"about": "log₁₀ of the passages a second of an atom at the upper landing, by Arrhenius's law with an assumed, and not calculated, attempt frequency of 10¹³ per second. It leaves out getting away on the far side, and the atom's leaving by easier ways.", "at_100_C": {"r²SCAN+rVV10": -20.2, "HSE06+rVV10": -23.2, "rev-vdW-DF2": -22.5, "RPBE": -24.1, "spread_in_decades": 3.9}, "at_400_C": {"r²SCAN+rVV10": -5.4, "HSE06+rVV10": -7.1, "rev-vdW-DF2": -6.7, "RPBE": -7.6, "spread_in_decades": 2.2}}, "landing_from_above": {"height_A": 2.71, "nearest_neighbours_A": {"O": [2.07], "Se": [2.44, 2.44], "W": [2.77]}, "guest_hirshfeld_moment_muB": 0.43, "guest_bader_charge_e": 0.31, "largest_move_of_a_sheet_atom_A": 0.07, "cell_moment_muB": {"r²SCAN+rVV10": 1.0, "HSE06+rVV10": 1.0, "rev-vdW-DF2": 1.0, "RPBE": 1.0}, "highest_filled_and_lowest_empty_level_from_the_upper_vacuum_eV": {"r²SCAN+rVV10": [-4.2, -3.76], "HSE06+rVV10": [-4.11, -3.6]}}, "landing_from_below": {"height_A": -2.99, "nearest_neighbours_A": {"Se": [2.36, 2.37, 2.37], "W": [2.97]}, "guest_hirshfeld_moment_muB": 0.41, "guest_bader_charge_e": 0.23, "largest_move_of_a_sheet_atom_A": 0.11, "cell_moment_muB": {"r²SCAN+rVV10": 1.0, "HSE06+rVV10": 1.0, "rev-vdW-DF2": 1.0, "RPBE": 1.0}, "highest_filled_and_lowest_empty_level_from_the_upper_vacuum_eV": {"r²SCAN+rVV10": [-4.16, -3.74], "HSE06+rVV10": [-4.16, -3.61]}}, "top_of_the_path": {"height_A": 0.99, "nearest_neighbours_A": {"Se": [2.21, 2.24, 2.59], "W": [2.5, 2.51, 2.63]}, "guest_hirshfeld_moment_muB": 0.0, "guest_bader_charge_e": 0.1, "sheet_bonds_opened": ["Se–W from 2.55 to 4.02 Å"], "largest_move_of_a_sheet_atom_A": 0.96, "cell_moment_muB": {"r²SCAN+rVV10": 1.0, "HSE06+rVV10": 1.0, "rev-vdW-DF2": 1.0, "RPBE": 1.0}, "highest_filled_and_lowest_empty_level_from_the_upper_vacuum_eV": {"r²SCAN+rVV10": [-5.12, -4.6], "HSE06+rVV10": [-5.35, -4.45]}, "energy_of_bending_the_sheet_alone_eV": 5.32}, "path": {"about": "From above to below, in r²SCAN+rVV10, without the finer mesh. Energies count from the landing from above, and the images' include the smearing's entropy.", "steps": [{"minimum_eV": 0.0, "height_A": 2.71, "nearest_neighbours_A": {"O": [2.07], "Se": [2.44, 2.44], "W": [2.77]}}, {"hop": "not climbed, as it looked far lower than the highest"}, {"minimum_eV": 0.17, "height_A": 3.25, "nearest_neighbours_A": {"Se": [2.44, 2.48, 2.48]}}, {"hop": "climbed", "top_eV": 2.4, "images_height_A": [3.25, 1.98, 1.13, 0.99, 0.3, -0.44, -1.2, -1.69, -3.25], "images_eV": [0.17, 0.95, 0.81, 2.4, 2.19, 2.33, 1.13, 0.89, 0.16], "images_cell_moment_muB": [1.0, 1.0, 1.0, 1.0, 1.0, 1.0, 1.0, 1.0, 1.0], "its_dips_relaxed": [{"minimum_eV": 0.71, "height_A": 1.13, "nearest_neighbours_A": {"Se": [2.23, 2.23, 2.24], "W": [2.44, 2.44, 2.46]}}, {"minimum_eV": 2.15, "height_A": 0.47, "nearest_neighbours_A": {"Se": [2.28, 2.28, 2.32], "W": [2.44, 2.54, 2.81]}}]}, {"minimum_eV": 0.16, "height_A": -3.25, "nearest_neighbours_A": {"Se": [2.47, 2.48, 2.48]}}, {"hop": "not climbed, as it looked far lower than the highest"}, {"minimum_eV": 0.01, "height_A": -2.99, "nearest_neighbours_A": {"Se": [2.36, 2.37, 2.37], "W": [2.97]}}], "crosses_this_far_from_the_axis_A": 2.9, "higher_paths_tops_eV": [3.05, 3.05]}, "structures": {"about": "Cartesian positions in Å, from r²SCAN+rVV10, of the guest and of 24 of the sheet's atoms about its way.", "cell": [[14.846, 8.572, 0.0], [-14.846, 8.572, 0.0], [0.0, 0.0, 17.0]], "empty": ["W 3.28 -1.89 -0.03", "W 1.55 0.89 -0.09", "Se 3.20 0.01 1.63", "Se 3.30 0.01 -1.69", "W 4.93 0.96 0.00", "W -1.55 0.89 -0.09", "O 0.00 0.00 0.94", "Se 0.00 0.00 -1.90", "Se -1.61 2.77 1.63", "Se -1.66 2.85 -1.69", "W 0.00 3.79 -0.03", "Se 1.61 2.77 1.63", "Se 1.66 2.85 -1.69", "Se 0.00 5.67 1.67", "W 3.29 3.79 0.00", "Se 4.93 2.85 1.68", "Se 4.95 2.86 -1.65", "Se -1.59 -2.78 1.63", "Se -1.64 -2.86 -1.69", "W 0.00 -1.79 -0.09", "Se 1.59 -2.78 1.63", "Se 1.64 -2.86 -1.69", "Se -3.20 0.01 1.63", "Se -3.30 0.01 -1.69"], "landing_from_above": ["Cu 1.07 0.62 2.63", "W 3.28 -1.90 -0.02", "W 1.56 0.90 -0.09", "Se 3.23 -0.02 1.68", "Se 3.30 0.02 -1.68", "W 4.93 0.96 0.00", "W -1.56 0.90 -0.09", "O -0.03 -0.02 1.00", "Se 0.01 0.01 -1.87", "Se -1.61 2.76 1.64", "Se -1.66 2.85 -1.69", "W 0.00 3.79 -0.02", "Se 1.59 2.80 1.68", "Se 1.66 2.85 -1.68", "Se 0.00 5.68 1.67", "W 3.30 3.79 0.00", "Se 4.94 2.85 1.68", "Se 4.96 2.86 -1.66", "Se -1.60 -2.78 1.63", "Se -1.64 -2.86 -1.70", "W 0.00 -1.80 -0.09", "Se 1.59 -2.78 1.64", "Se 1.64 -2.86 -1.69", "Se -3.21 0.01 1.63", "Se -3.30 0.02 -1.70"], "landing_from_below": ["Cu 1.72 0.99 -3.12", "W 3.27 -1.90 -0.04", "W 1.56 0.90 -0.15", "Se 3.19 0.02 1.59", "Se 3.36 -0.02 -1.74", "W 4.93 0.97 -0.01", "W -1.56 0.90 -0.11", "O 0.01 0.01 0.89", "Se -0.07 -0.04 -1.98", "Se -1.60 2.76 1.62", "Se -1.68 2.85 -1.71", "W -0.01 3.78 -0.04", "Se 1.61 2.75 1.59", "Se 1.66 2.92 -1.74", "Se 0.00 5.66 1.67", "W 3.31 3.79 -0.01", "Se 4.93 2.85 1.68", "Se 4.97 2.87 -1.67", "Se -1.58 -2.77 1.63", "Se -1.64 -2.88 -1.69", "W 0.00 -1.80 -0.11", "Se 1.59 -2.77 1.62", "Se 1.63 -2.88 -1.71", "Se -3.19 0.01 1.63", "Se -3.31 0.01 -1.69"], "top_of_the_path": ["Cu 2.80 1.70 1.12", "W 3.53 -1.95 -0.08", "W 1.59 -0.06 -0.21", "Se 3.48 -0.28 1.83", "Se 3.55 -0.02 -1.74", "W 5.09 0.89 0.11", "W -1.69 0.87 -0.11", "O -0.18 -0.05 0.88", "Se -0.19 -0.05 -1.99", "Se -1.65 2.74 1.66", "Se -1.61 2.87 -1.63", "W -0.04 3.89 0.14", "Se 1.51 3.25 2.08", "Se 1.64 2.57 -1.21", "Se -0.04 5.84 1.73", "W 3.29 3.98 0.21", "Se 5.00 2.88 1.80", "Se 4.89 2.88 -1.48", "Se -1.71 -2.82 1.64", "Se -1.80 -2.93 -1.84", "W -0.30 -1.87 -0.18", "Se 1.56 -2.66 1.47", "Se 1.63 -2.72 -1.71", "Se -3.29 -0.03 1.61", "Se -3.39 0.00 -1.74"]}, "run_times": ["relaxation with r²SCAN+rVV10 in our DFT code (3 atoms): 8 s on 8 vCPUs (AMD EPYC).", "starting structures, relaxed by the learned potential PET-MAD-S 1.6 (81 atoms): 41 s on 4 vCPUs (AMD EPYC).", "r²SCAN+rVV10 relaxations in our DFT code, with searches for lower electronic states, 18 runs (81 to 82 atoms): 166 to 453 s each on 16 vCPUs (AMD EPYC, Intel Xeon).", "a search for resting places and paths, by the learned potential PET-MAD-S 1.6 (82 atoms): 1,009 s on 8 vCPUs (Intel Xeon).", "r²SCAN+rVV10 climbing elastic band in our DFT code, with a search for lower electronic states at its top, 6 runs (82 atoms): 887 to 3,661 s each on 16 vCPUs (AMD EPYC).", "single points in our DFT code, with searches for lower electronic states, by r²SCAN+rVV10, rev-vdW-DF2, RPBE, 6 runs (1 to 82 atoms): 39 to 1,120 s each on 16 vCPUs (AMD EPYC, Intel Xeon).", "HSE06+rVV10 single point in our DFT code, started from r²SCAN+rVV10's, with searches for lower electronic states, 5 runs (1 to 82 atoms): 24 to 87 s each on one H200.", "single points in our DFT code, with searches for lower electronic states, by r²SCAN+rVV10 (81 atoms): 291 s on 16 vCPUs (AMD EPYC).", "r²SCAN+rVV10 relaxation of the solid metal in our DFT code (1 atoms): 9 s on 8 vCPUs (AMD EPYC)."]}